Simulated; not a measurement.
{"formula": "BaCaMgF6", "space_group": "P-31c", "property": "surface energy and band edges", "of": {"face": "(1 0 -1 0)", "termination": "Mg (out of CaMg), with 2 F at 0.09 Å, 2 F at 1.38 Å, Ca (out of CaMg) at 1.63 Å and 2 F at 3.10 Å beneath it as cut"}, "method": {"name": "r²SCAN on a slab, with HSE06 for the band edges that are marked so", "program": "dft", "known_error": "In our tests on ten faces, ionisation energies were on average 0.4 eV off in HSE06 and 0.8 in r²SCAN, and up to 1.1 and 1.7 too low (MgO), and seven faces' affinities 0.3 and 0.4 eV off on average, and up to 0.9 and 1.2; the surface energy is untested."}, "notes": ["The band edges are the crystal's own, and leave out the face's states in the gap.", "The cut isn't flat, but goes round some atoms.", "The cut breaks 6.5 Ba–F (2.62 Å) and 6.5 Mg–F (2.00 Å) bonds per nm², for the two new faces together.", "The slab is bare and stoichiometric. A learned potential (PET-OMat) chose its cut and starting positions, from which r²SCAN relaxed it, with its middle held. A reconstruction may have been missed.", "The remaining notes are on the crystal's structure and ground state.", "The gap of a halide in r²SCAN is typically 25 to 35% too narrow, by our tests."], "caution": "Some of these results are doubtful; see the notes after them.", "structure": {"cell": {"a": 5.649, "c": 10.852}, "sites": [["Ba", "2b", 0, 0, 0], ["Ca", "2c", "1/3", "2/3", 0.25], ["Mg", "2d", "2/3", "1/3", 0.25], ["F", "12i", 0.0322, 0.3843, 0.6464]], "relaxed_in": "r²SCAN", "starting_structure": "a calculated one from the Alexandria database", "slab": {"atoms": 90, "thickness_A": 24.5, "surface_cell": {"a": 5.65, "b": 10.85, "gamma": 90.0}}}, "values": {"surface_energy_J_per_m2": 0.69, "ionisation_energy_eV": 8.76, "electron_affinity_eV": 1.22, "ionisation_energy_hse06_eV": 9.82, "electron_affinity_hse06_eV": 0.95, "gap_at_face_eV": 6.82, "filled_surface_states_above_valence_top_eV": 0.51, "empty_surface_states_below_conduction_bottom_eV": 0.2, "tensile_surface_stress_averaged_over_directions_N_per_m": -0.4, "outer_atoms_move_out_from_slab_middle_A": {"Mg": -0.32}}, "ground_state": {"method": "r²SCAN", "program": "dft", "energy_above_hull_meV_per_atom": 76, "magnetic_order": "none"}, "notes_on_the_results": {"notes": ["The lowest of the face's empty states lies only 1.42 eV under the vacuum level, and so may reach well outside the face.", "The gap is wider than any in our tests, so the band edges may be off by more than in those.", "Another cut of this face gives 0.74 J/m²."]}, "run_times": {"this_property": ["The learned potential PET-OMat, first guess at the structure, which DFT may not use (18 atoms): 9 s on 4 vCPUs (AMD EPYC).", "The learned potential PET-OMat, screening and relaxations of candidate slabs, 3 runs (at most 128 atoms): from 4.2 min (1 face) to 12 min (13 faces) on 16 vCPUs (AMD EPYC), summing to 21 min.", "r²SCAN relaxation in a fixed cell, 10 runs (6 k-points, cell with vacuum): from 30 s (54 atoms, 6 steps) to 1.9 min (90 atoms, 7 steps) on 16 vCPUs, summing to 11 min.", "r²SCAN single point, 17 runs (cell with vacuum): from 8 s (54 atoms, 6 k-points) to 2.9 min (90 atoms, 8 k-points) on 16 vCPUs, summing to 14 min.", "r²SCAN single point, 3 runs (18 atoms): from 23 s (40 k-points) to 30 s (56 k-points) on 4 vCPUs (Intel Xeon), summing to 76 s.", "r²SCAN single point with band energies, 5 runs (90 atoms, 8 k-points, bands at 22 k-points, cell with vacuum): 92 s to 6.2 min each on 16 vCPUs, summing to 17 min.", "r²SCAN single point with band energies (18 atoms, 32 k-points, bands at 1 k-point): 11 s on 4 vCPUs (Intel Xeon).", "HSE06 single point (18 atoms, 32 k-points): 19 s on 16 vCPUs (AMD EPYC).", "HSE06 single point, 5 runs (54 atoms, cell with vacuum): from 88 s (6 k-points) to 2.6 min (3 k-points) on 16 vCPUs (Intel Xeon), summing to 11 min.", "Together these used 20 vCPU-hours.", "These runs were for 5 cuts of its faces together."]}}